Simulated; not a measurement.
{"formula": "C16H12N2O8", "space_group": "P-1", "property": "relaxed structure and formation energy", "method": {"name": "r²SCAN+rVV10", "program": "dft", "known_error": "On molecular and organic crystals with hydrogen in our tests, none with a Hubbard U, it put 14 formation energies 0.1 eV per atom below their measured enthalpies, and made volumes 5% too small, on average. Its competing phases and elements may have used any of our builds. Put on one zero, their energies agreed within 0.13 meV per atom in nine of ten, but about one magnetic run in fifty ended in another state."}, "notes": ["The hull is built from a list of measured and predicted phases of these elements, in the same method. Most of those were relaxed by a learned potential and then loosely by DFT, which in a few left the potential's cell as it was.", "The formation energy leaves out zero-point energy, which matters with so much hydrogen.", "The cohesive energy is relative to free atoms, and not to free molecules.", "An organic compound can lie far above the hull and still keep, since its bonds change only over high barriers.", "The groups are judged by their atoms' distances, and leave out bonds to metals.", "A label such as C1 counts that element's sites, in the structure's order.", "The formation energy is relative to graphite, H₂ molecules, O₂ molecules and N₂ molecules.", "Our list of phases has no other structure of this formula, so none was compared.", "In a crystal of molecules, the gap in r²SCAN+rVV10 was typically 35 to 45% narrower than by G₀W₀ in our tests."], "values": {"formation_energy_eV_per_atom": -0.24, "energy_above_hull_meV_per_atom": 406, "cohesive_energy_eV_per_atom": 5.08, "band_gap_eV": 2.46, "gap_is_direct": false, "least_direct_gap_eV": 2.49, "density_g_per_cm3": 1.67, "volume_Å3_per_atom": 9.43, "magnetic_order": "none", "covalent_groups_of_non_metals_per_formula_unit": {"C16H12N2O8": 1}, "dimensions_of_bonding": 0, "is_polar": false, "nearest_neighbours_Å": {"C–H": 1.08, "C–O": 1.21, "O–N": 1.23, "C–C": 1.38}, "neighbours": {"C1, C5, C7 and C11": "3 C at 1.39 to 1.48 Å", "C2 and C9": "2 C at 1.38 to 1.41 Å and 1 N at 1.46 Å", "C3, C4, C6, C10, C12 and C14": "1 H at 1.08 Å and 2 C at 1.38 to 1.40 Å (C–C–C 120 to 122°)", "C8 and C15": "2 O at 1.21 to 1.34 Å (124° apart) and 1 C at 1.48 Å", "C13 and C16": "3 H at 1.08 to 1.09 Å and 1 O at 1.44 to 1.45 Å", "H1, H2, H3, H4, H5, H6, H7, H8, H9, H10, H11 and H12": "1 C at 1.08 to 1.09 Å", "O1 and O8": "1 C at 1.21 Å", "O2 and O6": "2 C at 1.33 to 1.45 Å (115° apart)", "O3, O4, O5 and O7": "1 N at 1.23 Å", "N1 and N2": "2 O at 1.23 Å (123 to 124° apart) and 1 C at 1.46 Å"}, "lowest_mixture_of_other_formulas": [{"formula": "NH4HCO3", "space_group": "Pccn", "share_of_atoms": 0.526, "formation_energy_eV_per_atom": -0.965, "structure_is_from": "the Materials Project"}, {"formula": "C", "share_of_atoms": 0.355}, {"formula": "H2O", "space_group": "R-3", "share_of_atoms": 0.079, "formation_energy_eV_per_atom": -1.067, "structure_is_from": "the Materials Project"}, {"formula": "CO2", "space_group": "Pa-3", "share_of_atoms": 0.04, "formation_energy_eV_per_atom": -1.384, "structure_is_from": "the Materials Project"}], "energy_above_that_mixture_meV_per_atom": 406}, "structure": {"cell": {"a": 8.009, "b": 9.905, "c": 10.643, "alpha": 109.5, "beta": 95.32, "gamma": 111.68}, "sites": [["C", "2i", 0.0116, 0.2828, 0.444], ["C", "2i", 0.0396, 0.1712, 0.6302], ["C", "2i", 0.0665, 0.7506, 0.7943], ["C", "2i", 0.0426, 0.8982, 0.2849], ["C", "2i", 0.0543, 0.7821, 0.4536], ["C", "2i", 0.1078, 0.7974, 0.6879], ["C", "2i", 0.0997, 0.3767, 0.2259], ["C", "2i", 0.139, 0.4185, 0.1068], ["C", "2i", 0.1739, 0.4163, 0.4631], ["C", "2i", 0.2208, 0.4602, 0.3558], ["C", "2i", 0.2228, 0.922, 0.2784], ["C", "2i", 0.2365, 0.8097, 0.4455], ["C", "2i", 0.3068, 0.1416, 0.0555], ["C", "2i", 0.3188, 0.875, 0.3579], ["C", "2i", 0.3169, 0.9986, 0.1908], ["C", "2i", 0.343, 0.5871, 0.0243], ["H", "2i", 0.0346, 0.0654, 0.7749], ["H", "2i", 0.1632, 0.8132, 0.8945], ["H", "2i", 0.2358, 0.8995, 0.7074], ["H", "2i", 0.198, 0.155, -0.0012], ["H", "2i", 0.2393, 0.6222, 0.9903], ["H", "2i", 0.3157, 0.7778, 0.5093], ["H", "2i", 0.3504, 0.5604, 0.3751], ["H", "2i", 0.3689, 0.0774, 0.9861], ["H", "2i", 0.343, 0.4882, 0.9393], ["H", "2i", 0.4144, 0.2565, 0.1268], ["H", "2i", 0.4579, 0.8895, 0.3511], ["H", "2i", 0.4789, 0.686, 0.0662], ["O", "2i", 0.0338, 0.3457, 0.993], ["O", "2i", 0.2169, 0.0548, 0.1336], ["O", "2i", 0.2496, 0.5005, 0.6999], ["O", "2i", 0.3112, 0.172, 0.7237], ["O", "2i", 0.2967, 0.2162, 0.5384], ["O", "2i", 0.3016, 0.5416, 0.1375], ["O", "2i", 0.4467, 0.6262, 0.6071], ["O", "2i", 0.4685, 0.0099, 0.1737], ["N", "2i", 0.2288, 0.1885, 0.6306], ["N", "2i", 0.2994, 0.5207, 0.5994]], "relaxed_in": "r²SCAN+rVV10", "before_relaxation": {"source": "a measured one from the Crystallography Open Database", "space_group": "P-1", "cell": {"a": 8.052, "b": 10.419, "c": 10.531, "alpha": 108.42, "beta": 95.14, "gamma": 111.62}, "sites": [["C", "2i", 0.0175, 0.2836, 0.4365], ["C", "2i", 0.0398, 0.1713, 0.6225], ["C", "2i", 0.0415, 0.7474, 0.8034], ["C", "2i", 0.0426, 0.897, 0.2933], ["C", "2i", 0.0511, 0.781, 0.4604], ["C", "2i", 0.0877, 0.7956, 0.6982], ["C", "2i", 0.1138, 0.3819, 0.2221], ["C", "2i", 0.1575, 0.4281, 0.1044], ["C", "2i", 0.1699, 0.4162, 0.4597], ["C", "2i", 0.2209, 0.464, 0.355], ["C", "2i", 0.222, 0.9202, 0.2871], ["C", "2i", 0.2317, 0.8072, 0.4525], ["C", "2i", 0.3064, 0.1275, 0.0569], ["C", "2i", 0.3155, 0.8733, 0.3666], ["C", "2i", 0.3186, 0.9963, 0.2001], ["C", "2i", 0.349, 0.6119, 0.0347], ["H", "2i", 0.0234, 0.0717, 0.7606], ["H", "2i", 0.1167, 0.8033, 0.894], ["H", "2i", 0.194, 0.8851, 0.7181], ["H", "2i", 0.2171, 0.1467, 0.0051], ["H", "2i", 0.2443, 0.624, 0.9938], ["H", "2i", 0.2996, 0.7786, 0.5081], ["H", "2i", 0.3284, 0.5524, 0.374], ["H", "2i", 0.3573, 0.0698, 0.9928], ["H", "2i", 0.3765, 0.5404, 0.9638], ["H", "2i", 0.4057, 0.2224, 0.119], ["H", "2i", 0.4378, 0.8868, 0.3621], ["H", "2i", 0.4564, 0.7083, 0.0729], ["O", "2i", 0.0691, 0.3568, 0.988], ["O", "2i", 0.2162, 0.044, 0.1366], ["O", "2i", 0.2233, 0.4924, 0.6969], ["O", "2i", 0.3039, 0.1566, 0.7062], ["O", "2i", 0.3037, 0.2302, 0.5375], ["O", "2i", 0.3046, 0.5573, 0.1434], ["O", "2i", 0.4306, 0.6145, 0.6116], ["O", "2i", 0.4719, 0.0141, 0.1885], ["N", "2i", 0.2291, 0.1885, 0.6219], ["N", "2i", 0.2836, 0.514, 0.5994]]}}, "measured": ["Measured at 90 K: a = 8.052 Å, b = 10.419 Å, c = 10.531 Å, α = 108.42°, β = 95.14° and γ = 111.62° (Lehane et al., Acta Crystallographica E, 2014; COD 2239381). The relaxed volume is 5.4% smaller. In the measured cell, the relaxed fractional coordinates put every atom but H within 0.29 Å of its measured place, and every H within 0.48 Å. A measured place of H is often rough, above all where it was found with X-rays, which hardly see H and put it too near the atom that it is bonded to."], "notes_on_the_results": {"notes": ["DFT reaches this structure both by itself and after a learned potential has taken the relaxation's first steps. No distortion of lower symmetry was looked for, except any that an order of spins or orbitals brings, so the crystal may be unstable against one.", "Its volume ends 5% smaller than in the measured structure from which it began. The calculation leaves out thermal and zero-point expansion.", "The strongest bonds, judged by their lengths, form separate C₁₆H₁₂O₈N₂ groups, and the shortest contact between those is H–O at 2.27 Å. Between atoms other than H it is C–O at 2.96 Å.", "No moments survive from a start with parallel spins.", "The band gap is indirect, from the zone-boundary point k = (0.5, 0, 0) to the zone-boundary point k = (0.5, −0.5, 0). The least direct gap lies at a point near k = (0.33, 0.17, 0). Here k is in the reciprocal axes of the conventional cell."]}, "run_times": {"relaxation_and_ground_state": ["The learned potential PET-MAD, first guess at the structure, which DFT may not use (76 atoms): 56 s on 4 vCPUs (AMD EPYC).", "r²SCAN+rVV10 single point, 2 runs (76 atoms, 18 k-points, spin-polarised): 35 to 40 s each on 16 vCPUs (Intel Xeon).", "r²SCAN+rVV10 relaxation, 6 runs (76 atoms): from 18 s (12 k-points, 2 steps) to 96 s (18 k-points, 13 steps) on 16 vCPUs (Intel Xeon), summing to 5.2 min.", "r²SCAN+rVV10 single point with band energies, 2 runs (76 atoms, 18 k-points): 58 s (bands at 60 k-points) and 67 s (bands at 70 k-points) on 16 vCPUs (Intel Xeon).", "Together these used 2.4 vCPU-hours."]}}